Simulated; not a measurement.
{"formula": "La4Ir7Ge6", "space_group": "Im-3m", "property": "Mössbauer parameters", "of": {"nucleus": "193Ir"}, "method": {"name": "r²SCAN", "program": "dft", "known_error": "These runs use's own PAW data, which differ from the ground state's."}, "notes": ["Spin–orbit coupling is left out, which can move the gradients at and beside Ir. In our tests it moved some heavy elements' by next to nothing, and Bi's in Bi₂Se₃ by over half."], "values": {"sites": {"Ir1": {"isomer_shift_mm_per_s": -1.3, "quadrupole_splitting_mm_per_s": 0}, "Ir2": {"isomer_shift_mm_per_s": 0.15, "quadrupole_splitting_mm_per_s": -0.74, "Vzz_1e21_V_per_m2": -4.83, "asymmetry": 0, "Vzz_axis": "along ⟨100⟩"}}, "mean_isomer_shift_mm_per_s": -0.05}, "structure": {"cell": {"a": 8.613}, "sites": [["La", "8c", 0.25, 0.25, 0.25], ["Ir", "2a", 0, 0, 0], ["Ir", "12d", 0.25, 0, 0.5], ["Ge", "12e", 0.3302, 0, 0]], "relaxed_in": "r²SCAN", "starting_structure": "a calculated one from the Alexandria database"}, "ground_state": {"method": "r²SCAN", "program": "dft", "energy_above_hull_meV_per_atom": 77, "magnetic_order": "none"}, "notes_on_the_results": {"notes": ["The parameters are for atoms at rest. Velocities are for the γ ray of 73 keV. The splitting has the sign of eQVzz, for the ground level's tabulated quadrupole moment Q of +751 mb (Stone, IAEA, INDC(NDS)-0833, 2021). A site's number counts its element's sites in the structure's order.", "By Löwdin's projections in the DFT code, Ir1's d orbitals hold 7.98 electrons; Ir2's d orbitals hold 8.02 electrons, and dxy + dx²−y² − (dxz + dyz)/2 − dz² is +0.17, with z along the axis of Vzz. These counts move charge from anions to cations, so they compare only between sites with like neighbours, and to about 0.03 electron. A positive imbalance makes Vzz more positive, but uneven p orbitals, which aren't counted, often outweigh it.", "The isomer shift is against Ir metal, from the density at the nucleus by a straight line that is fitted to the measured shifts of 7 sites. So few sites make the known error itself unsure, and five of them are complex ions, which we calculated in salts of our own choice."]}, "run_times": {"this_property": ["r²SCAN single point with electric field gradients (17 atoms, 9×9×9 k-mesh): 1.7 min on 4 vCPUs (Intel Xeon).", "r²SCAN single point with electric field gradients on a coarser k-mesh as a check (17 atoms, 7×7×7 k-mesh): 31 s on 4 vCPUs (Intel Xeon).", "r²SCAN single point (17 atoms, 7×7×7 k-mesh): 29 s on 4 vCPUs (AMD EPYC).", "Together these used 11 vCPU-minutes."]}}